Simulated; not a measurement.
{"formula": "BaO2", "space_group": "C2/c", "property": "point defect", "of": {"defect": "O vacancy"}, "method": {"name": "HSE06 supercell at one k-point, with the atoms held where r²SCAN left them after a search in PBEsol, and corrected for its size", "program": "VASP 6.6.1, with our DFT code for the band gap and the permittivities, and pydefect 0.10.1 for the correction", "known_error": "Seven anion vacancies' levels were 0.5 eV from measured ones on average."}, "notes": ["Charges from +2 to −2 were calculated, in a supercell of 54 atoms whose images lie 9.5 Å apart. There, at one mean-value k-point, away from Γ, VASP relaxed eight defect structures with PBEsol, and then, with r²SCAN, the best at each charge that the defect held. A relaxation stops, often at its first step in the second functional, once it is predicted to gain under 4 meV more in the first or 8 meV in the second, and that gain is counted. One that runs out of steps may have up to 50 meV left. The size correction (after Kumagai and Oba) uses a static permittivity of 13.2 to 19.2 by axis.", "The remaining notes are on the crystal's structure and ground state.", "The gap in r²SCAN is typically 20 to 30% too narrow, by our tests."], "caution": "Some of these results are doubtful; see the notes after them.", "values": {"host_band_gap_eV": 4.99, "stable_charges": null, "transition_levels": [{"charges": "0/-2", "above_valence_band_eV": null, "below_conduction_band_eV": null}]}, "structure": {"cell": {"a": 6.978, "b": 4.308, "c": 6.764, "beta": 101.95}, "sites": [["Ba", "4e", 0, 0.1712, 0.25], ["O", "8f", 0.1882, 0.371, 0.9433]], "relaxed_in": "r²SCAN", "starting_structure": "a calculated one from the Alexandria database"}, "ground_state": {"method": "r²SCAN", "program": "our DFT code", "energy_above_hull_meV_per_atom": 32, "magnetic_order": "none"}, "notes_on_the_results": {"notes": ["VASP then ran HSE06 on three of the defect's structures and on the perfect cell, with the atoms held. Those are the states that were stable in r²SCAN or might become so, and the hybrid hasn't tested any other charge. The valence-band top is the perfect cell's highest level, moved by r²SCAN's step from its k-point to the true top, and the gap of 5.0 eV is HSE06's by our DFT code.", "The study in r²SCAN has these doubts. At a charge of −2, but for the move of the conduction-band bottom to HSE06's, electrons are bound hardly more deeply than in the perfect crystal, if at all, and may lie on the host. So that charge isn't counted. Whether a charge more negative than 0 is stable isn't known, since that turns on an energy that this method can't give. The hybrid ran only on its structures, so a level beside a charge of −2 isn't settled here either.", "As the Fermi level rises through the gap, the defect's charge seems to go from 0 to −2. (0/−2) isn't settled, and came out 2.66 eV above the valence-band top and 2.33 eV below the conduction-band bottom. It takes more than one electron at once (negative U), and there the charge −1 lies 0.31 eV higher. No positive state was found to be stable in the gap.", "Counting from the valence-band top, the study from r²SCAN's energies, in the same gap, has (0/−2) at 2.65 eV. Not all of that study's levels are settled.", "At a charge of 0, its nearest O (at first 1.46 Å away) moves about 0.55 Å inwards. At a charge of −2, its nearest O (at first 1.46 Å away) moves about 0.55 Å inwards, and two O have formed a bond of 1.52 Å.", "At a charge of −2, HSE06 leaves a force of 1.3 eV/Å, net of any in the perfect cell, on an atom, so that state might gain up to some tenths of an eV by relaxing.", "HSE06 often makes so wide a gap too narrow, by a few tenths of an eV or, in the widest, by over 2 eV, so levels may lie further from one edge or both than is given, and one just inside the true gap may be missed.", "The remaining notes are on the crystal's structure and ground state.", "The crystal lies 32 meV per atom above another structure of this formula, a measured one (COD 9013413) in space group I4/mmm."]}, "run_times": {"this_property": ["Our DFT code, r²SCAN single point (6 atoms, 96 k-points): 5 s on 4 vCPUs (AMD EPYC).", "Our DFT code, HSE06 single point with band energies (6 atoms, 63 k-points, bands at 3 k-points): 26 s on 16 vCPUs (AMD EPYC).", "Our DFT code, r²SCAN single point with band energies (6 atoms, 196 k-points, bands at 4 k-points): 9 s on 4 vCPUs (AMD EPYC).", "Our DFT code, r²SCAN DFPT Γ-point phonons, permittivity and Born charges with their ground state (6 atoms, 96 k-points, further k-points of its own for the field's response): 13 s on 16 vCPUs (AMD EPYC).", "pydefect, finite-size charge corrections, 11 runs: 2 to 3 s each on 4 vCPUs, summing to 30 s.", "Its runs, timed or not, include those on the perfect crystal, and the semilocal search for the defect's structures."]}}